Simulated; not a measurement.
{"material": "amorphous SiO₂/largely crystalline HfO₂ with an oxide layer of 75% Ba and 25% Ta", "family": "dipole layers between amorphous silica and largely crystalline hafnia", "design": {"dopant": "Ta", "codopant": "Ba", "share": 75}, "added_cations_1e14_per_cm2": {"Ba": 5.44, "Ta": 1.81}, "method": "Learned potentials made this structure. NEP89 quenched the two films, and PET-MAD relaxed them, and then, with every mass set to 25 u, melted the middle of the stack at 5000 K, held it at 3200 K for 4.5 ps, cooled it to 1400 K in 9 ps and then to 100 K, and relaxed it. r²SCAN at 500 eV (PAW, Γ point, dipole correction) then relaxed it for up to 12 steps, towards 0.12 eV/Å. Atoms tagged 0 stayed where the potentials put them, and those tagged 2 moved as one body. The undoped stacks' and crystalline oxides' values were calculated beforehand in the DFT code, with the same PAW files. A threshold shift is the vacuum step of a blank, which is the same stack with a layer of HfO₂, less this stack's.", "check_against_measurements": "This method missed its check: for six elements, differences between mean shifts were 0.32 V off, where 0.25 was allowed and predicting no change gives 0.44. That supports a large change's direction, and not its size. The other quantities are unchecked. No measured shift was compared for Ba.", "limits": "There is no silicon channel, gate metal or fixed charge, and the layer was put at the interface by hand. The potentials have no explicit long-range electrostatics. PET-MAD's energies favour large dipoles more than r²SCAN's do, so it probably exaggerates differences between layers. The slab's free faces can set its gap. The melt's height is fixed by an assumed volume for each oxide, which the added thickness mostly repeats.", "note": "This is one small glass. Its step scatters from glass to glass by 0.6 to 1.2 V, depending on the layer, so only the mean of many is a prediction. A state's shares are as the DFT code divides it among the atoms, and another division would give other shares.", "zero_of_the_shifts": "The blank only adds HfO₂ to HfO₂, which should shift nothing, yet its vacuum step lies 0.26 ± 0.05 V from that of the stack with no layer, for an unknown cause. So the zero of these shifts is unsure by about that much, and those from the blank were mostly more negative than the measured ones.", "threshold_shift_of_all_cells_V": {"mean": -1.09, "standard_error": 0.079, "cells": 127, "mean_from_the_stack_with_no_layer": -0.825}, "r2SCAN": {"vacuum_step_hafnia_less_silica_eV": -0.218, "slab_gap_eV": 3.845, "highest_filled_state_shares": {"O": 0.93, "Si": 0.0, "Hf": 0.04, "Ba": 0.03, "Ta": 0.0}, "lowest_empty_state_shares": {"O": 0.68, "Si": 0.28, "Hf": 0.01, "Ba": 0.03, "Ta": 0.01}, "threshold_shift_V": -1.404, "largest_force_left_eV_per_angstrom": 0.069, "dopants": {"Ba": {"effective_coordination_number": 5.35, "oxygen_bond_angstrom": 2.701, "share_of_its_oxygens_on_Si": 0.41, "share_of_its_oxygens_on_Hf": 0.45}, "Ta": {"effective_coordination_number": 4.53, "oxygen_bond_angstrom": 1.913, "share_of_its_oxygens_on_Si": 0.33, "share_of_its_oxygens_on_Hf": 0.11}}, "Si_O_Si_bridges": 44, "oxygens_on_one_Si": 8, "O_O_bonds": 0}, "structure_from_the_learned_potentials": {"cell_angstrom": [10.5, 10.5, 30.0], "elements": "O Si O Si O O O Si Si Si Si O O O O O O O Si O O O O O O O O Si Si O O O Si Si Si Si O O O O O Si O Si Si O O Si O O O Si Si Si O O Si O O O O O O O O O O Si Si O O Si O O O O Hf O Hf O Hf O O O O O O O Hf O O O O Hf O Hf Hf Hf Hf Hf O O O O O O O O Hf Hf O O O O O O O O Hf Hf O O Hf O Hf O O Hf O Hf O Hf O O Hf O Hf O Hf Hf O Hf O O O O Ba Ba O O Ba O O O Ba Ba Ta Ta O O O O Ba", "tags": "1110001101110111100011001101110100101100111100011110000000010000010000011221121111111212211212212211222212111121112221121222222221121121221211221111111111111111111", "positions_angstrom": [[8.478, 5.19, 12.835], [3.298, 2.228, 12.433], [7.496, 1.624, 10.808], [8.991, 2.382, 6.594], [5.299, 9.043, 7.493], [9.316, 6.219, 5.508], [2.036, 1.305, 13.021], [8.916, 0.828, 11.193], [4.609, 7.704, 8.076], [2.07, 4.899, 11.6], [6.263, 4.362, 16.298], [1.646, 0.198, 10.625], [9.418, 9.768, 7.856], [10.141, 1.381, 12.065], [6.902, 5.645, 9.867], [2.766, 6.305, 11.762], [4.364, 5.143, 9.758], [3.86, 3.095, 8.382], [1.38, 1.75, 6.953], [6.755, 5.609, 5.501], [3.47, 1.902, 10.816], [4.934, 7.644, 9.655], [10.026, 8.776, 5.507], [5.055, 3.831, 6.242], [6.359, 5.792, 17.116], [9.307, 0.814, 9.615], [8.08, 2.36, 7.948], [5.446, 6.205, 10.345], [9.644, 5.679, 11.856], [9.743, 7.282, 12.234], [10.437, 7.407, 7.706], [2.812, 6.869, 14.401], [5.292, 5.45, 6.174], [2.692, 6.386, 6.525], [2.699, 1.0, 9.685], [8.342, 5.941, 9.134], [5.422, 6.505, 11.913], [9.449, 5.518, 10.229], [0.071, 2.704, 6.866], [8.96, 0.892, 5.89], [2.0, 4.291, 10.064], [1.039, 0.47, 12.099], [0.537, 4.928, 12.165], [9.93, 8.741, 11.651], [9.948, 10.167, 6.357], [8.339, 5.241, 7.693], [8.464, 3.611, 5.675], [7.821, 1.318, 9.144], [8.614, 9.776, 11.684], [0.526, 9.5, 12.595], [4.782, 3.896, 15.914], [4.161, 2.634, 6.859], [5.199, 0.071, 8.008], [8.218, 5.172, 6.074], [0.951, 0.298, 6.355], [2.693, 2.35, 6.188], [10.4, 7.28, 6.075], [2.547, 5.174, 7.618], [3.906, 0.121, 8.986], [10.363, 8.636, 10.095], [8.208, 7.57, 8.975], [5.4, 6.366, 7.541], [3.919, 6.022, 5.491], [6.625, 0.3, 8.716], [1.715, 1.569, 8.516], [4.563, 1.807, 13.26], [4.995, 1.237, 6.882], [9.597, 8.398, 8.706], [3.162, 4.442, 8.946], [3.12, 7.67, 7.419], [1.366, 6.71, 5.673], [8.415, 5.603, 14.469], [5.22, 7.874, 18.879], [1.834, 9.616, 24.505], [1.835, 6.119, 24.509], [0.107, 6.107, 20.854], [3.955, 4.338, 20.341], [1.832, 2.616, 24.505], [6.642, 9.602, 19.03], [0.26, 7.866, 18.894], [3.917, 0.889, 20.337], [2.838, 9.45, 20.224], [0.133, 2.565, 20.782], [5.373, 6.179, 20.871], [7.803, 0.797, 18.706], [4.239, 4.369, 22.496], [3.551, 8.992, 12.391], [9.489, 4.374, 22.494], [2.985, 7.867, 24.081], [5.392, 9.652, 20.799], [0.089, 9.648, 20.807], [9.492, 7.866, 22.496], [2.887, 2.627, 20.622], [2.981, 0.867, 24.078], [6.76, 0.869, 22.692], [1.282, 5.951, 18.889], [0.399, 9.617, 22.976], [5.65, 6.118, 22.98], [4.057, 7.896, 20.496], [9.313, 7.892, 20.31], [9.486, 0.873, 22.493], [1.514, 4.369, 22.691], [9.525, 9.621, 24.444], [9.523, 2.621, 24.445], [8.12, 2.757, 20.27], [9.527, 6.118, 24.451], [10.466, 0.802, 18.728], [9.883, 5.391, 15.076], [1.357, 9.759, 18.813], [9.403, 4.334, 20.452], [6.764, 4.37, 22.69], [2.575, 0.965, 18.778], [1.068, 2.565, 16.934], [5.256, 0.879, 18.771], [4.235, 0.868, 22.495], [7.086, 6.118, 24.508], [4.276, 9.619, 24.453], [10.462, 4.377, 18.779], [6.52, 2.47, 19.083], [8.231, 0.869, 24.077], [2.599, 4.274, 18.782], [4.276, 6.116, 24.449], [8.235, 7.868, 24.08], [1.519, 7.868, 22.689], [2.982, 4.366, 24.079], [7.083, 2.62, 24.506], [6.766, 7.867, 22.691], [5.646, 2.62, 22.979], [7.085, 9.617, 24.506], [9.238, 0.821, 20.331], [7.987, 7.182, 14.697], [5.647, 9.617, 22.98], [8.095, 9.619, 20.56], [7.814, 7.9, 18.825], [0.396, 2.619, 22.976], [8.84, 9.548, 15.787], [8.233, 4.369, 24.079], [1.51, 0.868, 22.689], [1.381, 2.612, 18.859], [0.398, 6.119, 22.98], [5.377, 2.501, 20.843], [6.511, 6.252, 19.062], [4.241, 7.874, 22.498], [4.273, 2.618, 24.448], [2.799, 3.772, 12.566], [1.733, 6.308, 17.075], [4.778, 1.3, 15.808], [4.004, 7.538, 16.54], [1.992, 9.245, 17.09], [5.362, 8.049, 14.308], [9.234, 1.579, 16.418], [8.123, 5.856, 20.199], [6.248, 9.345, 16.888], [6.741, 10.46, 14.329], [1.868, 4.401, 15.34], [5.652, 10.286, 12.029], [3.99, 7.373, 13.039], [7.156, 8.926, 15.274], [5.544, 4.33, 19.098], [7.293, 4.559, 15.036], [6.947, 3.077, 17.16], [2.876, 6.315, 20.16], [0.319, 7.862, 15.47]]}, "structure_after_r2SCAN": {"cell_angstrom": [10.5, 10.5, 30.0], "elements": "O Si O Si O O O Si Si Si Si O O O O O O O Si O O O O O O O O Si Si O O O Si Si Si Si O O O O O Si O Si Si O O Si O O O Si Si Si O O Si O O O O O O O O O O Si Si O O Si O O O O Hf O Hf O Hf O O O O O O O Hf O O O O Hf O Hf Hf Hf Hf Hf O O O O O O O O Hf Hf O O O O O O O O Hf Hf O O Hf O Hf O O Hf O Hf O Hf O O Hf O Hf O Hf Hf O Hf O O O O Ba Ba O O Ba O O O Ba Ba Ta Ta O O O O Ba", "tags": "1110001101110111100011001101110100101100111100011110000000010000010000011221121111111212211212212211222212111121112221121222222221121121221211221111111111111111111", "positions_angstrom": [[8.403, 5.015, 12.702], [3.324, 2.191, 12.397], [7.511, 1.587, 10.814], [8.991, 2.382, 6.594], [5.299, 9.043, 7.493], [9.316, 6.219, 5.508], [2.042, 1.279, 12.995], [8.928, 0.774, 11.177], [4.609, 7.704, 8.076], [2.031, 4.837, 11.56], [6.082, 3.921, 16.103], [1.659, 0.147, 10.609], [9.418, 9.768, 7.856], [10.158, 1.309, 12.051], [6.901, 5.658, 9.869], [2.689, 6.269, 11.598], [4.373, 5.133, 9.728], [3.86, 3.095, 8.382], [1.38, 1.75, 6.953], [6.755, 5.609, 5.501], [3.455, 1.897, 10.778], [4.937, 7.644, 9.653], [10.026, 8.776, 5.507], [5.055, 3.831, 6.242], [6.253, 5.305, 16.977], [9.318, 0.806, 9.598], [8.08, 2.36, 7.948], [5.435, 6.191, 10.341], [9.607, 5.596, 11.832], [9.684, 7.206, 12.23], [10.437, 7.407, 7.706], [2.59, 6.684, 14.249], [5.292, 5.45, 6.174], [2.692, 6.386, 6.525], [2.687, 0.984, 9.677], [8.342, 5.941, 9.134], [5.349, 6.465, 11.902], [9.464, 5.49, 10.193], [0.071, 2.704, 6.866], [8.96, 0.892, 5.89], [1.98, 4.229, 10.026], [1.062, 0.396, 12.092], [0.508, 4.856, 12.15], [9.925, 8.668, 11.654], [9.948, 10.167, 6.357], [8.339, 5.241, 7.693], [8.464, 3.611, 5.675], [7.824, 1.315, 9.149], [8.618, 9.718, 11.649], [0.529, 9.431, 12.583], [4.572, 3.557, 15.723], [4.161, 2.634, 6.859], [5.199, 0.071, 8.008], [8.218, 5.172, 6.074], [0.951, 0.298, 6.355], [2.693, 2.35, 6.188], [10.4, 7.28, 6.075], [2.547, 5.174, 7.618], [3.906, 0.121, 8.986], [10.372, 8.586, 10.097], [8.208, 7.57, 8.975], [5.4, 6.366, 7.541], [3.919, 6.022, 5.491], [6.625, 0.3, 8.716], [1.715, 1.569, 8.516], [4.589, 1.696, 13.171], [4.995, 1.237, 6.882], [9.597, 8.398, 8.706], [3.162, 4.442, 8.946], [3.12, 7.67, 7.419], [1.366, 6.71, 5.673], [8.245, 5.236, 14.369], [5.062, 7.383, 18.732], [1.638, 9.113, 24.345], [1.638, 5.616, 24.349], [-0.061, 5.606, 20.687], [3.778, 3.852, 20.183], [1.636, 2.113, 24.346], [6.47, 9.119, 18.904], [0.077, 7.372, 18.73], [3.739, 0.397, 20.183], [2.659, 8.952, 20.084], [-0.05, 2.067, 20.625], [5.192, 5.677, 20.712], [7.617, 0.321, 18.554], [4.043, 3.866, 22.336], [3.477, 8.958, 12.442], [9.292, 3.871, 22.334], [2.788, 7.364, 23.921], [5.207, 9.16, 20.646], [-0.093, 9.156, 20.638], [9.296, 7.363, 22.336], [2.712, 2.138, 20.46], [2.785, 0.364, 23.918], [6.563, 0.366, 22.532], [1.105, 5.456, 18.74], [0.202, 9.114, 22.816], [5.453, 5.615, 22.82], [3.883, 7.405, 20.342], [9.136, 7.4, 20.15], [9.289, 0.37, 22.333], [1.318, 3.866, 22.531], [9.329, 9.118, 24.284], [9.327, 2.118, 24.285], [7.944, 2.293, 20.057], [9.33, 5.615, 24.291], [10.287, 0.321, 18.564], [9.694, 4.988, 14.998], [1.183, 9.271, 18.687], [9.235, 3.841, 20.294], [6.567, 3.867, 22.53], [2.395, 0.469, 18.636], [0.945, 2.077, 16.764], [5.067, 0.397, 18.603], [4.039, 0.365, 22.335], [6.89, 5.615, 24.348], [4.08, 9.116, 24.293], [10.292, 3.874, 18.611], [6.324, 1.99, 18.908], [8.034, 0.366, 23.917], [2.425, 3.784, 18.625], [4.08, 5.613, 24.289], [8.039, 7.364, 23.92], [1.322, 7.365, 22.53], [2.785, 3.863, 23.92], [6.886, 2.117, 24.347], [6.57, 7.364, 22.531], [5.449, 2.116, 22.819], [6.888, 9.114, 24.346], [9.056, 0.343, 20.166], [7.786, 6.794, 14.63], [5.45, 9.114, 22.82], [7.92, 9.138, 20.409], [7.64, 7.415, 18.683], [0.2, 2.116, 22.816], [8.685, 9.179, 15.648], [8.037, 3.866, 23.919], [1.314, 0.365, 22.529], [1.214, 2.122, 18.707], [0.202, 5.616, 22.82], [5.204, 2.002, 20.673], [6.347, 5.763, 18.92], [4.044, 7.371, 22.338], [4.076, 2.115, 24.288], [2.816, 3.738, 12.518], [1.564, 5.82, 16.928], [4.563, 0.892, 15.714], [3.856, 7.0, 16.448], [1.865, 8.739, 16.99], [5.19, 7.723, 14.31], [9.049, 1.161, 16.303], [7.956, 5.361, 20.038], [6.089, 8.918, 16.782], [6.562, 10.088, 14.218], [1.677, 3.966, 15.226], [5.608, 10.168, 11.894], [3.826, 7.269, 12.987], [6.989, 8.551, 15.174], [5.351, 3.845, 18.93], [7.117, 4.145, 14.834], [6.691, 2.581, 16.938], [2.704, 5.833, 19.985], [0.155, 7.458, 15.425]]}, "run_times": ["melt and quench of 2 cells with the learned potential PET-MAD, 64 runs (163 atoms): 2,052 to 5,131 s each on 4 vCPUs (AMD EPYC, Intel Xeon).", "r²SCAN relaxation, 128 runs (163 atoms): 124 to 1,197 s each on 16 vCPUs (AMD EPYC, Intel Xeon).", "HSE06 single point, 4 runs (163 atoms): 412 to 1,347 s each on 16 vCPUs (AMD EPYC, Intel Xeon)."]}